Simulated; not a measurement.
{"formula": "Li2EuGeSe4", "space_group": "I-42m", "property": "refractive index and optical absorption", "method": {"name": "r²SCAN by independent particles, moved to HSE06's gap, without excitons, local fields, phonons or spin–orbit coupling", "program": "dft", "known_error": "We have no test on magnets, and in our tests on 54 other crystals with direct gaps over 1.2 eV, it missed the refractive index measured below the gap by 3% on average."}, "notes": ["The onsets share the error of HSE06's gap. In our tests on three rock-salt chalcogenides of divalent europium, HSE06's gap was 1 to 1.5 eV narrower than the measured one, and we have no test on its other compounds.", "The remaining notes are on the crystal's structure and ground state.", "r²SCAN can make the volume of a compound of divalent Eu 5% too small.", "r²SCAN puts europium's filled 4f states too high, so the real gap may be much wider than r²SCAN's.", "r²SCAN can choose the wrong magnetic order, or give one to a crystal that really has none."], "caution": "Some of these results are doubtful; see the notes after them.", "values": {"refractive_index_at_long_wavelengths": 2.33, "electronic_permittivity": 5.45, "refractive_index_at_589_nm": 2.5, "refractive_index_at_589_nm_by_polarisation": {"across c": 2.52, "along c": 2.45}, "birefringence_at_long_wavelengths": 0.036, "birefringence_at_589_nm": 0.064, "abbe_number": null, "onset_of_direct_absorption_at_1_per_μm_eV": 1.9, "onset_above_band_gap_eV": 0.09, "onset_of_direct_absorption_at_10_per_μm_eV": 2.66, "direct_absorption_at_589_nm_per_μm": 5.4, "efficiency_of_an_ideal_solar_cell_0.5_μm_thick_by_direct_absorption_percent": 22.6}, "structure": {"cell": {"a": 6.899, "c": 7.979}, "sites": [["Li", "4d", 0, 0.5, 0.25], ["Eu", "2a", 0, 0, 0], ["Ge", "2b", 0, 0, 0.5], ["Se", "8i", 0.199, 0.199, 0.3319]], "relaxed_in": "r²SCAN", "starting_structure": "a calculated one, made by putting other elements into a structure from the Materials Project or the Crystallography Open Database and relaxing it with the learned potential PET-OMat"}, "ground_state": {"method": "r²SCAN", "program": "dft", "energy_above_hull_meV_per_atom": 0, "magnetic_order": "antiferromagnetic"}, "notes_on_the_results": {"notes": ["Every transition is moved up by 1.65 eV, which makes the least direct gap 1.87 eV, as in HSE06. The band gap in HSE06 is 1.80 eV, and without phonons nothing is absorbed between the two.", "The transition across r²SCAN's least direct gap is weak: its Kane energy 2|p|²/m is 0.04 eV, as a mean over polarisations (0.04 across c and 0.05 along c). That is summed over the 5 transitions within about 0.03 eV of the lowest. No transition at that point up to 3.0 eV higher has a mean Kane energy of 1 eV.", "Up to 9 eV, the mean ε₂, smoothed by 0.1 eV, has 5 peaks, of which the lowest in energy and the most prominent are 1.1 at 2.1 eV, 2.1 at 2.7 eV, 6.7 at 5.2 eV and 11 at 7.3 eV.", "Light of 589 nm lies above the direct gap, so the index there is the real part of a complex one, which we haven't tested and which can change fast with the wavelength. The mean index doesn't rise from 656 nm to 486, where it is 2.62 and 2.58, so it has no Abbe number.", "Sunlight (AM1.5G) offers 19.5 mA/cm² above the band gap of 1.80 eV, of which a film 500 nm thick on a mirror, with no reflection at its front, absorbs 16.4 by direct transitions. With only the radiative loss of a perfect absorber with that gap, a film's efficiency would be 22.6%. That is as uncertain as the absorption near the edge.", "The shift exceeds the gap that it corrects, so the strength of the absorption near the edge is uncertain. Where that absorption is strong, the index is uncertain too, even at long wavelengths. In a magnet one shift for all transitions is crude, and those within an ion's own shell, which colour many such crystals, are missing. r²SCAN misplaces the f levels of Eu, so the transitions from or to them are unreliable."]}, "run_times": {"this_property": ["HSE06 single point with band energies (16 atoms, 3×3×3 k-mesh, bands at 5 k-points, spin-polarised): 63 s on 16 vCPUs (AMD EPYC).", "r²SCAN single point with independent-particle optics (16 atoms, 96 k-points, 48-point k-mesh for the optics, 196 bands, k·p interpolation between the k-points, spin-polarised): 3.6 min on 4 vCPUs (Intel Xeon).", "r²SCAN single point with independent-particle optics (16 atoms, 96 k-points, 1 k-point for the optics, 45 empty bands, spin-polarised): 3.0 min on 4 vCPUs (Intel Xeon).", "Together these used 43 vCPU-minutes."]}}